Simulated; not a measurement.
{"formula": "Sr2Mg5Ga3", "space_group": "P-4m2", "property": "orbital make-up of the electronic states", "method": {"name": "r²SCAN, with Löwdin's projections of the states", "program": "our DFT code", "known_error": "In our tests on 61 crystals, our DFT code and VASP agreed within 0.05 eV on a centre and 1 point on a share nine times in ten, but another choice of orbitals often changes a share by 10 to 60% of itself, and typically moves a centre by 0.1 eV, or by 0.3 for an early metal's d and 0.7 for a metal's p."}, "notes": ["Our DFT code projects the states on free atoms' orbitals, made orthogonal by Löwdin's method, and our own script averages over energy, so counts and shares are approximate.", "A shell's centre is the mean energy of the middle 80% of its filled states, over all its element's atoms, and its marks are the means around their 10% and 90% points. Its count includes its share of the bonds, so a formally empty shell has one too.", "Energies are from the Fermi level, and states are counted down to −17 eV. A shell may have gaps between its marks, so its centre is a mean and needn't be a level. Weight in a distant band can pull a mark far out, and the centre too.", "Densities of states are of both spins, and are converged to about 5%, except beside narrow peaks and in dips. Those at the Fermi level are averaged over about 0.1 eV, so beside a steep edge they take in its tail.", "The rest of the states lies in shells that aren't named, such as most elements' outer s, or in no orbital, as between the atoms. Most metals' empty p shells aren't projected on, so their neighbours' counts and shares take in part of that weight.", "The empty d shell of Sr is projected on for the shares, and not for the counts.", "The d shell of Sr is wide enough to take in part of the neighbours' states, so its weight at the Fermi level can be too high."], "caution": "The crystal's structure or ground state is in some doubt; see the notes after the results.", "values": {"filled_shells": {"Ga 4s": {"electrons_per_atom": 1.4, "centre_eV": -6.19, "lower_mark_eV": -8.6, "upper_mark_eV": -2.5}, "Ga 4p": {"electrons_per_atom": 2.9, "centre_eV": -2.22, "lower_mark_eV": -6.0, "upper_mark_eV": -0.5}}, "states_at_the_fermi_level_per_eV_per_atom": 0.41, "mean_states_per_eV_per_atom_in_ranges_from_the_fermi_level": {"−1.5 to 0 eV": 0.48, "−0.3 to 0 eV": 0.42, "0 to 0.3 eV": 0.39, "0 to 1.5 eV": 0.37}, "shares_at_the_fermi_level_percent": {"Ga 4p": 30, "Sr 4d": 30, "Ga 4s": 2, "the rest": 38}, "states_at_the_fermi_level_per_eV_per_atom_of_its_element": {"Sr 4d": 0.61, "Ga 4s": 0.031, "Ga 4p": 0.41}}, "structure": {"cell": {"a": 4.459, "c": 12.781}, "sites": [["Sr", "2g", 0, 0.5, 0.2837], ["Mg", "1a", 0, 0, 0], ["Mg", "1b", 0.5, 0.5, 0], ["Mg", "1c", 0.5, 0.5, 0.5], ["Mg", "2g", 0, 0.5, 0.8385], ["Ga", "1d", 0, 0, 0.5], ["Ga", "2g", 0, 0.5, 0.6248]], "relaxed_in": "r²SCAN", "starting_structure": "a calculated one from the Alexandria database"}, "ground_state": {"method": "r²SCAN", "program": "our DFT code", "energy_above_hull_meV_per_atom": 89, "magnetic_order": "none"}, "notes_on_the_results": {"notes": ["Within 1.5 eV of the Fermi level the density of states, per eV and atom and averaged over about 0.1 eV, is highest (0.59) at −0.70 eV. It stays above half of that from −2.43 to +0.58 eV, which reaches beyond those 1.5 eV. Within 1.5 eV of the Fermi level it is lowest (0.28) at +0.65 eV.", "The remaining notes are on the crystal's structure and ground state.", "Another structure of this formula, one from Alexandria in space group Cmc2_1, lies 47 meV per atom below the crystal."]}, "run_times": {"this_property": ["Our DFT code, r²SCAN single point with density of states, 2 runs (10 atoms, 192 k-points, 1,350-point k-mesh for the density of states): 34 to 40 s each on 16 vCPUs (Intel Xeon).", "Of these, the runs added for the analysis of the shells (methods run: r²SCAN) used 9.1 vCPU-minutes.", "Of these, the runs added for the analysis of the Fermi level (methods run: r²SCAN) used 11 vCPU-minutes.", "A calculation may also rest on runs that weren't added for it."]}}